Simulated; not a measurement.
{"formula": "BaSi6N8", "space_group": "Imm2", "property": "surface energy and band edges", "of": {"face": "(0 1 1)", "terminations": ["half a plane of Si, with Ba at 0.48 Å beneath it as cut", "half a plane of Si, with Si2N2 at 0.95 Å beneath it as cut"]}, "method": {"name": "r²SCAN on a slab", "program": "dft"}, "notes": ["The cut leaves half of one plane on each side, and a face that ends in a whole plane can have very different values.", "The cut breaks 12.0 Ba–N (3.05 to 3.24 Å), 8.4 Si–N (1.74 to 1.75 Å) and 1.2 Si–Si (2.41 Å) bonds per nm², for the two new faces together.", "The slab's two sides differ, so its energy and stress are their means, and any pair of numbers is in the order of the terminations.", "The slab is bare and stoichiometric. A learned potential (PET-OMat) chose its cut.", "The remaining notes are on the crystal's structure and ground state.", "The gap in r²SCAN is typically 20 to 30% too narrow, by our tests."], "caution": "Some of these results are doubtful; see the notes after them.", "structure": {"cell": {"a": 7.938, "b": 9.356, "c": 4.841}, "sites": [["Ba", "2a", 0, 0, 0], ["Si", "4d", 0, 0.3715, 0.4835], ["Si", "8e", 0.2011, 0.3392, 0.9884], ["N", "4c", 0.2154, 0, 0.5445], ["N", "4d", 0, 0.3176, 0.1386], ["N", "8e", 0.1794, 0.2982, 0.6371]], "relaxed_in": "r²SCAN", "starting_structure": "a calculated one from the Materials Project", "slab": {"atoms": 150, "thickness_A": 21.5, "surface_cell": {"a": 6.59, "b": 13.02, "gamma": 103.1}}}, "values": {"mean_surface_energy_J_per_m2": null, "ionisation_energy_eV": null, "electron_affinity_eV": null}, "ground_state": {"method": "r²SCAN", "program": "dft", "energy_above_hull_meV_per_atom": 0, "magnetic_order": "none"}, "notes_on_the_results": {"notes": ["As cut, the slab has an electric field inside, from a polar cut or from charge that passes between its sides, and it wasn't relaxed. Another termination of this face needn't have one. Such a field tilts a slab's levels, and makes its energy depend on its thickness. So its figures are unreliable, and none is given as a value."], "on_the_method": {"known_error": "None applies, since it gives no value."}}, "run_times": {"this_property": ["The learned potential PET-OMat, first guess at the structure, which DFT may not use (15 atoms): 12 s on 4 vCPUs (AMD EPYC).", "The learned potential PET-OMat, screening and relaxations of candidate slabs, 4 runs (at most 128 atoms): from 3.3 min (1 face) to 9.4 min (12 faces) on 16 vCPUs, summing to 22 min.", "r²SCAN single point, 12 runs: from 9 s (60 atoms, 4 k-points, cell with vacuum) to 6.8 min (150 atoms, 45 k-points, cell with vacuum) on 16 vCPUs, summing to 23 min.", "r²SCAN single point, 13 runs: from 10 s (15 atoms, 96 k-points) to 3.9 min (30 atoms, 576 k-points) on 4 vCPUs, summing to 12 min.", "r²SCAN single point, 2 runs (cell with vacuum): 4 s (75 atoms, 16 k-points) and 5 s (150 atoms, 9 k-points) on one H100 GPU.", "r²SCAN relaxation in a fixed cell, 2 runs (60 atoms, cell with vacuum): 71 s (6 k-points, 7 steps) and 7.0 min (8 k-points, 6 steps) on 4 vCPUs (AMD EPYC).", "r²SCAN relaxation in a fixed cell (90 atoms, 6 k-points, cell with vacuum, 6 steps): 5 s on one H100 GPU.", "r²SCAN relaxation in a fixed cell, 3 runs (cell with vacuum): from 24 s (45 atoms, 12 k-points, 6 steps) to 57 s (90 atoms, 8 k-points, 7 steps) on 16 vCPUs (Intel Xeon), summing to 2.0 min.", "r²SCAN single point with band energies, 3 runs (cell with vacuum): from 51 s (75 atoms, 15 k-points, bands at 22 k-points) to 2.4 min (90 atoms, 10 k-points, bands at 18 k-points) on 16 vCPUs (Intel Xeon), summing to 4.9 min.", "r²SCAN single point with band energies, 2 runs (15 atoms, bands at 1 k-point): 4 s (45 k-points) and 5 s (32 k-points) on 4 vCPUs (Intel Xeon).", "HSE06 single point with band energies (15 atoms, 32 k-points, bands at 2 k-points): 14 s on 16 vCPUs (AMD EPYC).", "HSE06 single point, 3 runs (cell with vacuum): from 46 s (60 atoms, 3 k-points) to 96 s (45 atoms, 6 k-points) on 16 vCPUs (Intel Xeon), summing to 3.2 min.", "Together these used 16 vCPU-hours and 15 s of an H100.", "These runs were for 7 cuts of its faces together."]}}